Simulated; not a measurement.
{"formula": "Cu3VO4", "space_group": "I-42m", "property": "lattice thermal conductivity", "of": {"temperature_K": 300}, "method": {"name": "harmonic phonons by finite displacements in r²SCAN", "program": "Our DFT code for the forces and phonopy 4.13 for the interpolation, with our own scripts for the force constants and sums", "known_error": "In our tests of r²SCAN, 11 of 136 crystals with a measured structure had an imaginary mode, and in 7 crystals whose lowest mode was at 20i to 73i cm⁻¹, VASP's lay within 9 cm⁻¹ of it."}, "notes": ["Wavevectors q are in the reciprocal axes of the conventional cell.", "The remaining notes are on the crystal's structure and ground state.", "A real form can lie above another if it is made at high pressure or temperature. DFT can also misrank two forms, as r²SCAN puts rutile above anatase, and hcp Co above bcc.", "r²SCAN binds monovalent Cu in oxides too weakly against divalent Cu and the metal, by about 0.1 eV for each Cu atom in our test against measurement. So it makes Cu₂O unstable against CuO and Cu, though the real one is stable.", "r²SCAN puts Cu's and Ag's filled d levels too high, so such a compound's gap is typically 0.8 to 1.5 eV too narrow, and can close."], "caution": "Some of these results are doubtful; see the notes after them.", "structure": {"cell": {"a": 4.534, "c": 8.929}, "sites": [["Cu", "2a", 0, 0, 0], ["Cu", "4d", 0, 0.5, 0.25], ["V", "2b", 0, 0, 0.5], ["O", "8i", 0.2242, 0.2242, 0.3866]], "relaxed_in": "r²SCAN", "starting_structure": "a calculated one from the Materials Project"}, "values": {"conductivity_W_per_m_K": null}, "ground_state": {"method": "r²SCAN", "program": "our DFT code", "energy_above_hull_meV_per_atom": 53, "magnetic_order": "none"}, "notes_on_the_results": {"notes": ["No conductivity was calculated, since the Boltzmann equation needs every phonon to be real.", "There are imaginary modes at 4 of the 4 wavevectors that were calculated. The lowest calculated mode is 61i cm⁻¹ at q = (1/2, 0, 1/2). It has 92% of its kinetic energy on Cu. Cu moves furthest. So the crystal would distort at 0 K, unless zero-point motion prevents it. Heat can make such a structure stable, which harmonic phonons can't show.", "The remaining notes are on the crystal's structure and ground state.", "Another structure of this formula, one built by analogy with a form of Ag₃VO₄, in space group C2/c, lies 24 meV per atom below the crystal."]}, "run_times": {"this_property": ["Our DFT code, r²SCAN single point (8 atoms, 600 k-points): 23 s on 4 vCPUs (AMD EPYC).", "Our DFT code, r²SCAN single point, 34 runs: from 15 s (8 atoms, 600 k-points) to 57 s (16 atoms, 300 k-points) on 16 vCPUs, summing to 20 min.", "Our DFT code, r²SCAN DFPT permittivity and Born charges with their ground state (8 atoms, 432 k-points, 576-point k-mesh for the field's response in a reduced basis): 3.1 min on 16 vCPUs (Intel Xeon).", "phonopy, phonon spectrum and thermal properties from given force constants (8 atoms): 3 s on 4 vCPUs (Intel Xeon).", "phonopy, phonon density of states from given force constants (8 atoms): 1 s on 4 vCPUs (AMD EPYC).", "Together these used 6.2 vCPU-hours."]}}